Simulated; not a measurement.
{"formula": "YAlSi2", "space_group": "P-3m1", "property": "relaxed structure and formation energy", "method": {"name": "r²SCAN", "program": "dft", "known_error": "On alloys and other crystals with few anions or none in our tests, it missed measured formation enthalpies by 0.05 eV per atom and volumes by 1.5% on average. Its competing phases and elements may have used any of our builds. Put on one zero, their energies agreed within 0.13 meV per atom in nine of ten, but about one magnetic run in fifty ended in another state."}, "notes": ["A learned potential took the relaxation's first steps, and DFT finished it. No distortion of lower symmetry was looked for, except any that an order of spins or orbitals brings, so the crystal may be unstable against one.", "The hull is built from a list of measured and predicted phases of these elements, in the same method. Most of those were relaxed by a learned potential and then loosely by DFT, which in a few left the potential's cell as it was.", "In our tests the cohesive energies of 22 transition metals missed by 0.4 eV per atom on average, and a compound carries its elements' errors in proportion.", "The states at the Fermi level are averaged over about 0.1 eV.", "A label such as Si1 counts that element's sites, in the structure's order.", "The formation energy is relative to hcp Y (ferromagnetic in r²SCAN, unlike the real metal; the moments lower that metal by about 40 meV per Y atom), fcc Al and diamond Si.", "Our list of phases has no other structure of this formula, so none was compared."], "values": {"formation_energy_eV_per_atom": -0.488, "energy_above_hull_meV_per_atom": 13, "cohesive_energy_eV_per_atom": 4.75, "band_gap_eV": 0.0, "states_at_fermi_level_per_eV_per_atom": 0.26, "unenhanced_sommerfeld_coefficient_mJ_per_K2_per_mol_of_atoms": 0.62, "density_g_per_cm3": 3.63, "volume_Å3_per_atom": 19.67, "magnetic_order": "none", "dimensions_of_bonding": 3, "is_polar": false, "nearest_neighbours_Å": {"Si–Si": 2.38, "Al–Si": 2.48, "Y–Si": 3.0}, "neighbours": {"Y": "9 Si (3 at 3.00, 3 at 3.01 and 3 at 3.09 Å) and 3 Al at 3.47 Å", "Al": "4 Si (3 at 2.48 and 1 at 2.55 Å), 3 Al at 3.01 Å and 3 Y at 3.47 Å", "Si1": "3 Si at 2.38 Å and 6 Y (3 at 3.00 and 3 at 3.09 Å)", "Si2": "4 Al (3 at 2.48 and 1 at 2.55 Å) and 3 Y at 3.01 Å"}, "shortest_distances_of_other_pairs_Å": {"Y–Y": 3.8}, "lowest_mixture_of_other_formulas": [{"formula": "YAlSi", "space_group": "Cmcm", "share_of_atoms": 0.75, "formation_energy_eV_per_atom": -0.667, "structure_is_from": "the Materials Project"}, {"formula": "Si", "share_of_atoms": 0.25}], "energy_above_that_mixture_meV_per_atom": 13}, "structure": {"cell": {"a": 4.117, "c": 10.719}, "sites": [["Y", "2c", 0, 0, 0.1772], ["Al", "2d", "1/3", "2/3", 0.4136], ["Si", "2d", "1/3", "2/3", 0.0071], ["Si", "2d", "1/3", "2/3", 0.6511]], "relaxed_in": "r²SCAN", "before_relaxation": {"source": "a calculated one from the Alexandria database", "space_group": "P-3m1", "cell": {"a": 4.135, "c": 10.656}, "sites": [["Y", "2c", 0, 0, 0.1786], ["Al", "2d", "1/3", "2/3", 0.4124], ["Si", "2d", "1/3", "2/3", 0.0077], ["Si", "2d", "1/3", "2/3", 0.6518]]}}, "notes_on_the_results": {"notes": ["The relaxed crystal is itself among the listed phases, one built by analogy.", "No lower state came from starting with parallel or opposed spins."]}, "run_times": {"relaxation_and_ground_state": ["The learned potential PET-MAD, first guess at the structure, which DFT may not use (8 atoms): 17 s on 4 vCPUs (AMD EPYC).", "r²SCAN single point, 7 runs (8 atoms): from 5 s (243 k-points, light settings) to 10 s (576 k-points) on 4 vCPUs (AMD EPYC), summing to 49 s.", "r²SCAN single point, 4 runs (16 atoms, 144 k-points, spin-polarised, light settings): 6 to 10 s each on 16 vCPUs (AMD EPYC), summing to 33 s.", "r²SCAN relaxation (8 atoms, 243 k-points, 7 steps): 18 s on 4 vCPUs (AMD EPYC).", "r²SCAN relaxation (8 atoms, 576 k-points, 4 steps): 9 s on 16 vCPUs (AMD EPYC).", "r²SCAN single point with band energies (8 atoms, 400 k-points, bands at 166 k-points): 6 s on 16 vCPUs (AMD EPYC).", "Together these used 18 vCPU-minutes."]}}